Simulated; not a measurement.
{"formula": "RhTeCl", "space_group": "C2/m", "property": "Seebeck coefficient against doping and temperature", "of": {"carriers": "holes"}, "method": {"name": "Boltzmann equation at a constant relaxation time, on r²SCAN's bands with spin–orbit coupling and without rVV10", "program": "The DFT code and BoltzTraP2 26.3.1", "known_error": "In our tests on 18 doped crystals with gaps under 1 eV in r²SCAN, it missed 76 measured coefficients by 24 μV/K in the median, and nine in ten by under 100."}, "notes": ["BoltzTraP2 interpolated the bands from 612 k-points that symmetry leaves distinct, and misses further points near the edges by about 1 meV.", "Each mass is that of one parabolic band with as many holes and the same conductivity or Seebeck coefficient. Those are of the holes alone, and count the undoped crystal's own among them.", "The values without an axis are for grains of all orientations side by side. In so low a symmetry the axes are the conductivity's principal ones, which are found anew at each doping and temperature.", "While one sign of carrier conducts, the coefficient depends on how the relaxation time changes with energy, and not on its length. The second set of values has scattering in proportion to the density of states, which in doped crystals missed measurements by more, nearly always falling short, and sometimes had the wrong sign.", "The highest power factor is sought among the dopings of 10¹⁷ to 10²¹ per cm³ that give the coefficient the carriers' own sign, and leave the Fermi level within 0.5 eV of the gap.", "Doping only moves the Fermi level in the static crystal's bands, which is crude at 10²¹ per cm³. Phonon drag and polarons are left out, and whether the crystal can be so doped or so heated isn't calculated."], "caution": "Some of these results are doubtful; see the notes after them.", "structure": {"cell": {"a": 13.031, "b": 3.665, "c": 6.661, "beta": 118.63}, "sites": [["Rh", "4i", 0.2485, 0, 0.2532], ["Te", "4i", 0.3664, 0, 0.0348], ["Cl", "4i", 0.1316, 0, 0.464]], "relaxed_in": "r²SCAN+rVV10", "starting_structure": "a calculated one from the Materials Project"}, "values": {"net_doping_per_cm3": [1e+18, 1e+19, 1e+20, 1e+21], "seebeck_coefficient_microvolt_per_K": {"300 K": [623, 426, 235, 88], "600 K": [705, 520, 324, 140], "900 K": [-136, 456, 364, 173]}, "seebeck_coefficient_with_scattering_by_density_of_states_microvolt_per_K": {"300 K": [564, 366, 174, 55], "600 K": [643, 461, 266, 104], "900 K": [-178, 397, 318, 138]}, "seebeck_coefficient_by_axis_microvolt_per_K": {"best conducting": {"300 K": [612, 414, 223, 77], "600 K": [698, 505, 309, 129], "900 K": [84, 502, 352, 162]}, "second": {"300 K": [661, 464, 272, 107], "600 K": [724, 548, 350, 154], "900 K": [-266, 421, 379, 182]}, "third": {"300 K": [638, 440, 252, 104], "600 K": [708, 542, 346, 159], "900 K": [-307, 356, 386, 195]}}, "conductivity_over_relaxation_time_1e18_per_ohm_m_s": {"300 K": [0.019, 0.19, 1.9, 16], "600 K": [0.017, 0.17, 1.6, 15], "900 K": [0.088, 0.16, 1.5, 13]}, "conductivity_over_relaxation_time_by_axis_1e18_per_ohm_m_s": {"best conducting": {"300 K": [0.041, 0.4, 3.9, 30], "600 K": [0.032, 0.32, 3.1, 26], "900 K": [0.11, 0.28, 2.6, 23]}, "second": {"300 K": [0.0095, 0.095, 1.0, 12], "600 K": [0.011, 0.11, 1.1, 12], "900 K": [0.085, 0.13, 1.1, 11]}, "third": {"300 K": [0.0068, 0.068, 0.68, 7.3], "600 K": [0.0071, 0.07, 0.7, 7.1], "900 K": [0.071, 0.085, 0.69, 6.8]}}, "undoped_seebeck_coefficient_microvolt_per_K": {"600 K": -397, "900 K": -278}, "undoped_seebeck_coefficient_with_scattering_by_density_of_states_microvolt_per_K": {"600 K": -466, "900 K": -297}, "undoped_seebeck_coefficient_by_axis_microvolt_per_K": {"best conducting": {"600 K": -181, "900 K": -172}, "second": {"600 K": -583, "900 K": -385}, "third": {"600 K": -462, "900 K": -292}}, "undoped_conductivity_over_relaxation_time_1e18_per_ohm_m_s": {"600 K": 0.0029, "900 K": 0.094}, "undoped_conductivity_over_relaxation_time_by_axis_1e18_per_ohm_m_s": {"best conducting": {"600 K": 0.0033, "900 K": 0.11}, "second": {"600 K": 0.003, "900 K": 0.096}, "third": {"600 K": 0.0025, "900 K": 0.08}}, "undoped_carriers_of_each_sign_per_cm3": {"600 K": 5.1e+16, "900 K": 1.9e+18}, "fermi_level_below_the_valence_band_top_eV": {"300 K": [-0.12, -0.06, 0.0, 0.11], "600 K": [-0.31, -0.19, -0.06, 0.09], "900 K": [-0.44, -0.33, -0.15, 0.06]}, "conductivity_mass_in_electron_masses": {"300 K": [1.5, 1.5, 1.5, 1.7], "600 K": [1.7, 1.7, 1.7, 1.9], "900 K": [1.9, 1.9, 1.9, 2.1]}, "seebeck_mass_in_electron_masses": {"300 K": [2.7, 2.7, 2.8, 3.1], "600 K": [2.8, 2.8, 2.9, 2.8], "900 K": [2.7, 2.7, 2.6, 2.5]}, "highest_power_factor_over_relaxation_time_1e10_W_per_m_K2_s": {"300 K": 14, "600 K": 30, "900 K": 40}, "doping_at_that_power_factor_per_cm3": {"300 K": 6e+20, "600 K": 7e+20, "900 K": 1e+21}, "seebeck_coefficient_at_that_power_factor_microvolt_per_K": {"300 K": 120, "600 K": 164, "900 K": 176}, "gap_of_these_bands_eV": 0.9}, "ground_state": {"method": "r²SCAN+rVV10", "program": "dft", "energy_above_hull_meV_per_atom": 0, "magnetic_order": "none"}, "notes_on_the_results": {"notes": ["The undoped crystal's own electrons and holes change the coefficient by 10 μV/K or more up to 10¹⁸ per cm³ at 600 K and up to 10¹⁹ at 900 K, and the second set's often at heavier doping and lower temperature too. Those values, of which some even have their sign reversed, hang on the gap, and on giving electrons and holes the same relaxation time. r²SCAN usually makes a gap too narrow. HSE06 gives these bands a gap of 1.63 eV.", "The bands have a gap of 0.90 eV, against a gap of 0.91 eV without spin–orbit coupling.", "Within 0.3 eV of their top, the valence bands have maxima at the zone-boundary point k = (1, 0, −0.5) (one valley). Here k is in the reciprocal axes of the conventional cell. Valleys with a barrier of under 15 meV between them count as one.", "The undoped values hang on the gap, and the coefficient above all on the assumption that electrons and holes have the same relaxation time. At 600 K they hold only for a perfect crystal, since a real one's defects can outnumber so few carriers. At 300 K the gap is too wide for the sums to give them.", "The remaining notes are on the crystal's structure and ground state.", "In our tests on compounds of Rh, Ir, Pd, Pt or Au with oxygen or a halogen, so narrow a gap in r²SCAN+rVV10 was typically 45 to 65% narrower than HSE06's, which may itself be too wide."]}, "run_times": {"this_property": ["r²SCAN single point, 2 runs (6 atoms): 6 s (64 k-points) and 11 s (288 k-points) on 4 vCPUs (AMD EPYC).", "r²SCAN single point with band energies (6 atoms, 200 k-points, bands at 243 k-points): 8 s on 16 vCPUs (AMD EPYC).", "r²SCAN single point with band energies, 2 runs (6 atoms, 200 k-points): 9 s (bands at 25 k-points) and 11 s (bands at 41 k-points) on 4 vCPUs (AMD EPYC).", "r²SCAN+SOC single point with band energies, 3 runs (6 atoms, 135 k-points): from 13 s (bands at 85 k-points) to 31 s (bands at 298 k-points) on 16 vCPUs (AMD EPYC), summing to 72 s.", "BoltzTraP2, band interpolation and Boltzmann transport (6 atoms, 9 bands, 612 irreducible k-points): 8 s on 4 vCPUs (AMD EPYC).", "BoltzTraP2, band interpolation and search for valleys (6 atoms, 9 bands, 612 irreducible k-points): 5 s on 4 vCPUs (AMD EPYC).", "Together these used 25 vCPU-minutes."]}}